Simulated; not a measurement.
{"series": "The ions of MCp(CO)(PF3), in the gas", "what_changes": "the central atom, M", "about": "These values are gathered from the members' own records, and the series may have further members that aren't given here. A pair of members is compared in the methods that have both. The methods disagree on it if two put it in opposite orders, each by more than any stated margin, and it's otherwise too close to tell if one is within that margin. Signs are counted likewise. A percentage is null where the mean size is within the margin. Agreement between methods doesn't show that they're right.", "quantities": [{"quantity": "the vertical ionisation energy, in eV", "methods_and_checks": ["Single points in PySCF, in a triple-zeta basis with diffuse functions (quadruple zeta for CCSD(T)), on ωB97X-D3(BJ) structures, with a shared spin–orbit shift and, unless the value is vertical, zero-point energy. A member may never have been made. The check that follows covers only the members that are marked as within it. On 24 measured vertical ionisation energies of transition metals' compounds (d⁰ and d¹⁰ halides and oxides, metallocenes and two carbonyls), ωB97M-V is off by a mean of 0.22 eV (2.3%), which passes the limit of 5% that was set beforehand, as do its trends."], "members": [{"member": "MnCp(CO)(PF3)", "note": "The methods disagree on the spin of MnCp(CO)(PF3): the singlet is lower in B2GP-PLYP-D3(BJ), by up to 0.20 eV. The relaxed MnCp(CO)(PF3) is taken as the triplet in every method. In the reference determinant of B2GP-PLYP-D3(BJ), MnCp(CO)(PF3) is a mixture of spins (⟨S²⟩ is 2.24, against 2.00 for a pure triplet), which makes B2GP-PLYP-D3(BJ) less sure.", "ωB97M-V": 7.04, "PBE0-D3(BJ)": 7.04, "r²SCAN-D4": 7.28, "B2GP-PLYP-D3(BJ)": 7.3}, {"member": "RhCp(CO)(PF3)", "ωB97M-V": 7.78, "PBE0-D3(BJ)": 7.72, "r²SCAN-D4": 7.68, "B2GP-PLYP-D3(BJ)": 7.82}, {"member": "IrCp(CO)(PF3)", "ωB97M-V": 7.79, "PBE0-D3(BJ)": 7.74, "r²SCAN-D4": 7.67, "B2GP-PLYP-D3(BJ)": 7.84}], "agreement": {"margin": 0.05, "all methods": {"on_each_member's_sign": {"agree": 3, "disagree": 0}, "on_each_pair's_order": {"agree": 2, "disagree": 0, "too_close_to_tell": 1}}, "PBE0-D3(BJ) against ωB97M-V": {"on_each_member's_sign": {"agree": 3, "disagree": 0}, "on_each_pair's_order": {"agree": 2, "disagree": 0, "too_close_to_tell": 1}, "mean_difference": -0.0367, "mean_absolute_difference_as_percent_of_the_mean_size": 0.5, "mean_absolute_difference_in_changes_between_members_as_percent_of_their_mean_size": 8.0}, "r²SCAN-D4 against ωB97M-V": {"on_each_member's_sign": {"agree": 3, "disagree": 0}, "on_each_pair's_order": {"agree": 2, "disagree": 0, "too_close_to_tell": 1}, "mean_difference": 0.00667, "mean_absolute_difference_as_percent_of_the_mean_size": 2.0, "mean_absolute_difference_in_changes_between_members_as_percent_of_their_mean_size": 48.0}, "B2GP-PLYP-D3(BJ) against ωB97M-V": {"on_each_member's_sign": {"agree": 3, "disagree": 0}, "on_each_pair's_order": {"agree": 2, "disagree": 0, "too_close_to_tell": 1}, "mean_difference": 0.117, "mean_absolute_difference_as_percent_of_the_mean_size": 1.5, "mean_absolute_difference_in_changes_between_members_as_percent_of_their_mean_size": 29.3}}}, {"quantity": "the adiabatic ionisation energy, in eV", "methods_and_checks": ["Single points in PySCF, in a triple-zeta basis with diffuse functions (quadruple zeta for CCSD(T)), on ωB97X-D3(BJ) structures, with a shared spin–orbit shift and, unless the value is vertical, zero-point energy. A member may never have been made. Each ion has the lowest form that any start reached. Other isomers weren't searched for, and may lie lower. The check that follows covers only the members that are marked as within it. On 23 measured adiabatic ionisation energies of transition metals' compounds (small oxides, carbonyls, Cp compounds and three monofluorides), ωB97M-V is off by a mean of 0.22 eV (2.9%), which passes the limit of 5% that was set beforehand, as do its trends."], "members": [{"member": "MnCp(CO)(PF3)", "note": "The methods disagree on the spin of MnCp(CO)(PF3): the singlet is lower in B2GP-PLYP-D3(BJ), by up to 0.20 eV. The relaxed MnCp(CO)(PF3) is taken as the triplet in every method. In the reference determinant of B2GP-PLYP-D3(BJ), MnCp(CO)(PF3) is a mixture of spins (⟨S²⟩ is 2.24, against 2.00 for a pure triplet), which makes B2GP-PLYP-D3(BJ) less sure. Its own record has more doubts.", "ωB97M-V": 6.6, "PBE0-D3(BJ)": 6.67, "r²SCAN-D4": 7.02, "B2GP-PLYP-D3(BJ)": 7.02}, {"member": "RhCp(CO)(PF3)", "ωB97M-V": 7.34, "PBE0-D3(BJ)": 7.35, "r²SCAN-D4": 7.39, "B2GP-PLYP-D3(BJ)": 7.56}, {"member": "IrCp(CO)(PF3)", "ωB97M-V": 7.36, "PBE0-D3(BJ)": 7.38, "r²SCAN-D4": 7.38, "B2GP-PLYP-D3(BJ)": 7.52}], "agreement": {"margin": 0.05, "all methods": {"on_each_member's_sign": {"agree": 3, "disagree": 0}, "on_each_pair's_order": {"agree": 2, "disagree": 0, "too_close_to_tell": 1}}, "PBE0-D3(BJ) against ωB97M-V": {"on_each_member's_sign": {"agree": 3, "disagree": 0}, "on_each_pair's_order": {"agree": 2, "disagree": 0, "too_close_to_tell": 1}, "mean_difference": 0.0333, "mean_absolute_difference_as_percent_of_the_mean_size": 0.5, "mean_absolute_difference_in_changes_between_members_as_percent_of_their_mean_size": 7.9}, "r²SCAN-D4 against ωB97M-V": {"on_each_member's_sign": {"agree": 3, "disagree": 0}, "on_each_pair's_order": {"agree": 2, "disagree": 0, "too_close_to_tell": 1}, "mean_difference": 0.163, "mean_absolute_difference_as_percent_of_the_mean_size": 2.3, "mean_absolute_difference_in_changes_between_members_as_percent_of_their_mean_size": 52.6}, "B2GP-PLYP-D3(BJ) against ωB97M-V": {"on_each_member's_sign": {"agree": 3, "disagree": 0}, "on_each_pair's_order": {"agree": 2, "disagree": 0, "too_close_to_tell": 1}, "mean_difference": 0.267, "mean_absolute_difference_as_percent_of_the_mean_size": 3.8, "mean_absolute_difference_in_changes_between_members_as_percent_of_their_mean_size": 34.2}}}, {"quantity": "the adiabatic electron affinity, in eV", "methods_and_checks": ["Single points in PySCF, in a triple-zeta basis with diffuse functions (quadruple zeta for CCSD(T)), on ωB97X-D3(BJ) structures, with a shared spin–orbit shift and, unless the value is vertical, zero-point energy. A member may never have been made. Each ion has the lowest form that any start reached. Other isomers weren't searched for, and may lie lower. The check that follows covers only the members that are marked as within it. On 36 measured adiabatic electron affinities of transition metals' compounds (mostly oxides and carbonyls, with only two halides), ωB97M-V is off by a mean of 0.20 eV (9.8%), which passes the limit of 12% that was set beforehand, as do its trends."], "members": [{"member": "MnCp(CO)(PF3)", "note": "The methods disagree on the spin of MnCp(CO)(PF3): the singlet is lower in B2GP-PLYP-D3(BJ), by up to 0.20 eV. The relaxed MnCp(CO)(PF3) is taken as the triplet in every method. In the reference determinant of B2GP-PLYP-D3(BJ), MnCp(CO)(PF3) is a mixture of spins (⟨S²⟩ is 2.24, against 2.00 for a pure triplet), which makes B2GP-PLYP-D3(BJ) less sure. Its own record has more doubts.", "ωB97M-V": 1.47, "PBE0-D3(BJ)": 1.53, "r²SCAN-D4": 1.81, "B2GP-PLYP-D3(BJ)": 1.45}, {"member": "RhCp(CO)(PF3)", "ωB97M-V": 0.71, "PBE0-D3(BJ)": 0.76, "r²SCAN-D4": 0.92, "B2GP-PLYP-D3(BJ)": 0.77}, {"member": "IrCp(CO)(PF3)", "ωB97M-V": 0.33, "PBE0-D3(BJ)": 0.43, "r²SCAN-D4": 0.61, "B2GP-PLYP-D3(BJ)": 0.48}], "agreement": {"margin": 0.05, "all methods": {"on_each_member's_sign": {"agree": 3, "disagree": 0}, "on_each_pair's_order": {"agree": 3, "disagree": 0}}, "PBE0-D3(BJ) against ωB97M-V": {"on_each_member's_sign": {"agree": 3, "disagree": 0}, "on_each_pair's_order": {"agree": 3, "disagree": 0}, "mean_difference": 0.07, "mean_absolute_difference_as_percent_of_the_mean_size": 8.4, "mean_absolute_difference_in_changes_between_members_as_percent_of_their_mean_size": 4.4}, "r²SCAN-D4 against ωB97M-V": {"on_each_member's_sign": {"agree": 3, "disagree": 0}, "on_each_pair's_order": {"agree": 3, "disagree": 0}, "mean_difference": 0.277, "mean_absolute_difference_as_percent_of_the_mean_size": 33.1, "mean_absolute_difference_in_changes_between_members_as_percent_of_their_mean_size": 11.4}, "B2GP-PLYP-D3(BJ) against ωB97M-V": {"on_each_member's_sign": {"agree": 3, "disagree": 0}, "on_each_pair's_order": {"agree": 3, "disagree": 0}, "mean_difference": 0.0633, "mean_absolute_difference_as_percent_of_the_mean_size": 9.2, "mean_absolute_difference_in_changes_between_members_as_percent_of_their_mean_size": 14.9}}}, {"quantity": "the peak of the total cross section for ionisation by electrons, in Å²", "methods_and_checks": ["The binary-encounter-Bethe (BEB) model, on PySCF's Hartree–Fock orbitals with its threshold moved to DFT's ionisation energy, or on G₀W₀'s levels from ωB97X-D3(BJ). Both have core potentials beyond Ne. On 1 measured peak cross section of a transition metal's compound, BEB on Hartree–Fock's levels is off by 0.30 Å² (2.0%), but that is too few to judge."], "members": [{"member": "MnCp(CO)(PF3)", "note": "The methods disagree on the spin of MnCp(CO)(PF3): the singlet is lower in B2GP-PLYP-D3(BJ), by up to 0.20 eV. The relaxed MnCp(CO)(PF3) is taken as the triplet in every method. In the reference determinant of B2GP-PLYP-D3(BJ), MnCp(CO)(PF3) is a mixture of spins (⟨S²⟩ is 2.24, against 2.00 for a pure triplet), which makes B2GP-PLYP-D3(BJ) less sure.", "BEB on Hartree–Fock's levels": 20.5, "BEB on G₀W₀'s levels": 24.8}, {"member": "RhCp(CO)(PF3)", "BEB on Hartree–Fock's levels": 22.3, "BEB on G₀W₀'s levels": 26.8}, {"member": "IrCp(CO)(PF3)", "BEB on Hartree–Fock's levels": 22.7, "BEB on G₀W₀'s levels": 27.1}], "agreement": {"BEB on G₀W₀'s levels against BEB on Hartree–Fock's levels": {"on_each_member's_sign": {"agree": 3, "disagree": 0}, "on_each_pair's_order": {"agree": 3, "disagree": 0}, "mean_difference": 4.4, "mean_absolute_difference_as_percent_of_the_mean_size": 20.2, "mean_absolute_difference_in_changes_between_members_as_percent_of_their_mean_size": 9.1}}}, {"quantity": "the mean static electronic polarisability, in Å³", "methods_and_checks": ["ωB97M-V without its VV10 term, in PySCF, with all electrons in x2c-TZVPPall and diffuse functions. The polarisability is the electronic part alone, from the dipole in small static fields. The check that follows covers only the members that are marked as within it. On 16 measured polarisabilities (of hydrides, halides, three metallocenes and OsO4), ωB97M-V is off by a mean of 0.31 Å³ (3.6%), which passes the limit of 6% that was set beforehand, as do its trends."], "members": [{"member": "MnCp(CO)(PF3)", "note": "The methods disagree on the spin of MnCp(CO)(PF3): the singlet is lower in B2GP-PLYP-D3(BJ), by up to 0.20 eV. The relaxed MnCp(CO)(PF3) is taken as the triplet in every method. In the reference determinant of B2GP-PLYP-D3(BJ), MnCp(CO)(PF3) is a mixture of spins (⟨S²⟩ is 2.24, against 2.00 for a pure triplet), which makes B2GP-PLYP-D3(BJ) less sure.", "ωB97M-V": 18.2}, {"member": "RhCp(CO)(PF3)", "ωB97M-V": 18.5}, {"member": "IrCp(CO)(PF3)", "ωB97M-V": 18.5}]}]}